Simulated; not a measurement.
{"formula": "Pd2Pt8Ge", "space_group": "C2/m", "property": "optical response and colour of a metal", "method": {"name": "r²SCAN", "program": "dft", "known_error": "In our tests on 21 metals, its reflectance near 633 nm missed the measured one by 4 percentage points in the median, but by 19 to 28 in copper, TiN and AuAl₂, and in an earlier test by 38 in VN."}, "notes": ["The spectrum is that of independent particles, without local fields or spin–orbit coupling. The free electrons' damping isn't calculated, but taken as 0.1 eV. The transitions between bands are smeared by 0.1 eV, and their lifetimes, which would smooth peaks and dips, are left out.", "A reflectance is a flat surface's at normal incidence, and the colour is that of its mirror reflection in daylight. They and ε are means over polarisations. The film is free-standing and has that mean ε, and the sunlight is AM1.5G. The sphere is far smaller than the wavelength, and a value for a range is a mean over photon energy.", "The lowest plasmon is taken as the first energy at which ε₁ rises through zero with an ε₂ under 2, or under 5 if that zero is sharp."], "values": {"unscreened_plasma_energy_of_free_electrons_eV": 3.44, "least_unscreened_plasma_energy_over_polarisations_eV": 3.24, "polarisation_of_plasmon_and_onset": "none, as they are those of the mean ε", "lowest_plasmon_eV": null, "interband_onset_eV": null, "reflectance_percent": {"450 nm": 64, "550 nm": 70, "633 nm": 71, "650 nm": 72}, "permittivity_at_633_nm": {"ε1": -16, "ε2": 26}, "interband_ε2": {"0.5 eV": 171, "0.75 eV": 99, "1 eV": 76, "1.25 eV": 55, "1.5 eV": 39, "2 eV": 26, "3 eV": 13, "5 eV": 5.6}, "plasmonic_quality_−ε1/ε2_at_633_nm": 0.62, "colour_CIELAB": {"L*": 87, "a*": -1, "b*": 4, "C*": 4}, "sunlight_absorbed_by_an_opaque_piece_percent": 27, "daylight_through_a_10_nm_film_percent": 17, "width_of_hyperbolic_range_eV": 0.0, "absorption_of_a_small_sphere_in_water_um2_per_um3": {"400 to 700 nm": 13, "700 to 1350 nm": 2.6}, "mean_interband_ε2_from_800_to_2500_nm": 81}, "structure": {"cell": {"a": 14.064, "b": 3.991, "c": 6.17, "beta": 105.58}, "sites": [["Pd", "4i", 0.2761, 0, 0.3678], ["Pt", "4i", 0.089, 0, 0.4327], ["Pt", "4i", 0.1785, 0, 0.9091], ["Pt", "4i", 0.3654, 0, 0.827], ["Pt", "4i", 0.4545, 0, 0.2769], ["Ge", "2a", 0, 0, 0]], "relaxed_in": "r²SCAN", "starting_structure": "a calculated one from the Alexandria database"}, "ground_state": {"method": "r²SCAN", "program": "dft", "energy_above_hull_meV_per_atom": 58, "magnetic_order": "none"}, "notes_on_the_results": {"notes": ["The free electrons' plasma energy is 3.44 eV (3.6 at 41° from c, 3.5 along b and 3.2 at 26° from a). The mean ε₁ first rises through zero at 6.09 eV, but with an ε₂ of 4.7 that is too damped to count as a plasmon. With such a loss a zero counts only if its width is under a fifth of its energy, and this one's width is 4.32 eV. The mean ε has no plasmon up to 24 eV.", "The mean ε₂ of the transitions between bands is already over 1 at 0.3 eV, the lowest energy that is looked at, so no onset is given.", "At 633 nm, depending on the polarisation, the reflectance runs from 69 to 73%, a contrast of 3 points by the unrounded values.", "The absorption of a small sphere of it in water has no strong, clear peak between 0.5 and 5 eV, but rises to 91 μm² per μm³ by 5 eV. The sphere's plasmon needs ε₁ near −3.5 and a small ε₂.", "From 7.46 eV to 7.95 eV, ε₁ is negative for one polarisation and positive for another. But to count as hyperbolic it has to be larger in size than ε₂ in both, and no such range is 0.05 eV wide. Within that stretch it comes nearest at 7.81 eV, where ε is −0.18 + 5.0i at 21° from a and 0.19 + 5.1i at 36° from c."]}, "run_times": {"this_property": ["r²SCAN single point with independent-particle optics (11 atoms, 392 k-points, 196-point k-mesh for the optics, 199 bands, k·p interpolation between the k-points): 80 s on 16 vCPUs (Intel Xeon)."]}}